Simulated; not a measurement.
{"formula": "CsTiVBr6", "space_group": "C2", "property": "band gap", "method": {"name": "HSE06, without phonons or spin–orbit coupling", "program": "dft", "known_error": "In our tests on 44 magnetic insulators of 3d metals, HSE06 missed the measured gap, mostly an edge of absorption, by 0.7 eV on average, and was usually too wide."}, "notes": ["Whether the gap is direct is judged in the zone of the magnetic cell, which is twice as large as the crystal's primitive cell and folds its bands.", "HSE06 can hold up moments and open a false gap in a compound that is really a metal, as many with one d electron or a mixed valence are.", "The remaining notes are on the crystal's structure and ground state.", "The crystal's structure is within 0.1 Å of space group P312.", "r²SCAN+U+rVV10 can choose the wrong magnetic order, or give one to a crystal that really has none.", "With a U, an order of the d orbitals can distort a crystal far more than it really does."], "caution": "The crystal's structure or ground state is in some doubt; see the notes after the results.", "values": {"band_gap_eV": 2.3, "gap_type": "direct", "least_direct_gap_eV": 2.3, "sizes_of_the_largest_moments_within_atomic_spheres_μB": {"V": 2.58, "Ti": 0.88}}, "structure": {"cell": {"a": 6.737, "b": 11.644, "c": 8.167, "beta": 90.16}, "sites": [["Cs", "2a", 0, 0, 0], ["Ti", "2b", 0, 0.333, 0.5], ["V", "2b", 0, 0.668, 0.5], ["Br", "4c", 0.1389, 0.4981, 0.6816], ["Br", "4c", 0.1773, 0.1825, 0.6816], ["Br", "4c", 0.1854, 0.8189, 0.6853]], "relaxed_in": "r²SCAN+U+rVV10 (U = 1.4 eV on Ti and 1 eV on V)", "starting_structure": "a calculated one from the Alexandria database"}, "ground_state": {"method": "r²SCAN+U+rVV10", "program": "dft", "energy_above_hull_meV_per_atom": 57, "band_gap_eV": 1.32, "magnetic_order": "antiferromagnetic"}, "notes_on_the_results": {"notes": ["The remaining notes are on the crystal's structure and ground state.", "The crystal's relaxation began in space group P312 with 9 atoms in the primitive cell, and didn't keep that symmetry."]}, "run_times": {"this_property": ["HSE06 single point with band energies (18 atoms, 12 k-points, bands at 3 k-points, spin-polarised): 1.7 min on 16 vCPUs (Intel Xeon)."]}}